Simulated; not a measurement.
{"formula": "Hf2AlN", "space_group": "R-3m", "property": "surface energy and work function", "of": {"face": "(1 0 -1 1)", "termination": "half a plane of Al, with Hf at 0.62 Å beneath it as cut"}, "method": {"name": "r²SCAN on a slab", "program": "dft", "known_error": "In our r²SCAN tests, work functions were 0.2 eV too low on average and up to 0.7 (37 faces of 16 crystals), and five elements' mean surface energies within 21% of measurement; compounds' are untested."}, "notes": ["The surface stress is rough: in our test on one face of a metal, it went from 0.8 to 1.9 N/m with the mesh and the thickness.", "The cut leaves half of one plane on each side, and a face that ends in a whole plane can have very different values.", "The cut breaks 26.1 Hf–Hf (3.15 to 3.18 Å), 13.0 Hf–Al (2.95 Å), 8.7 Al–Al (3.18 Å) and 8.7 Hf–N (2.24 Å) bonds per nm², for the two new faces together.", "The slab is bare and stoichiometric. A learned potential (PET-OMat) chose its cut and starting positions, from which r²SCAN relaxed it. A reconstruction may have been missed, and no other thickness was tried.", "The values leave out spin–orbit coupling."], "caution": "The crystal's structure or ground state is in some doubt; see the notes after the results.", "values": {"surface_energy_J_per_m2": 1.97, "work_function_eV": 3.94, "tensile_surface_stress_averaged_over_directions_N_per_m": 1.7, "outer_atoms_move_out_from_slab_middle_A": {"Al": -0.47}}, "structure": {"cell": {"a": 3.176, "c": 21.561}, "sites": [["Hf", "6c", 0, 0, 0.226], ["Al", "3a", 0, 0, 0], ["N", "3b", 0, 0, 0.5]], "relaxed_in": "r²SCAN", "starting_structure": "a calculated one from the Alexandria database", "slab": {"atoms": 48, "thickness_A": 16.4, "surface_cell": {"a": 3.18, "b": 14.49, "gamma": 90.0}}}, "ground_state": {"method": "r²SCAN", "program": "dft", "energy_above_hull_meV_per_atom": 104, "magnetic_order": "none"}, "notes_on_the_results": {"notes": ["Another cut of this face gives 2.0 J/m², as the mean of its two sides.", "The remaining notes are on the crystal's structure and ground state.", "Another structure of this formula, one built by analogy with a form of Ti₂AlN, in space group P6_3/mmc, lies 70 meV per atom below the crystal."]}, "run_times": {"this_property": ["The learned potential PET-OMat, first guess at the structure, which DFT may not use (4 atoms): 10 s on 4 vCPUs (AMD EPYC).", "The learned potential PET-OMat, screening and relaxations of candidate slabs, 3 runs (at most 112 atoms): from 21 s (1 face) to 2.1 min (13 faces) on 16 vCPUs, summing to 3.2 min.", "r²SCAN relaxation in a fixed cell, 3 runs (cell with vacuum): from 1.8 min (24 atoms, 60 k-points, 9 steps) to 2.7 min (24 atoms, 60 k-points, 6 steps) on 16 vCPUs (Intel Xeon), summing to 7.0 min.", "r²SCAN relaxation in a fixed cell (8 atoms, 144 k-points, cell with vacuum, 4 steps): 22 s on 4 vCPUs (Intel Xeon).", "r²SCAN single point, 4 runs: from 44 s (24 atoms, 126 k-points, cell with vacuum) to 2.4 min (24 atoms, 144 k-points, cell with vacuum) on 16 vCPUs (Intel Xeon), summing to 6.0 min.", "r²SCAN single point, 4 runs: from 26 s (8 atoms, 324 k-points, cell with vacuum) to 2.1 min (4 atoms, 3,456 k-points) on 4 vCPUs (Intel Xeon), summing to 5.7 min.", "Together these used 4.7 vCPU-hours.", "These runs were for 4 cuts of its faces together."]}}